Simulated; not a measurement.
{"reaction": "[Fe(H₂O)₆]³⁺ + C₆H₄O₂²⁻ ⇌ [Fe(C₆H₄O₂)(H₂O)₄]⁺ + 2 H₂O", "what": "Binding of C₆H₄O₂²⁻, to give Fe(III) with 1 × catecholate, at a net charge of +1", "ligand": {"name": "catecholate", "as_a_neutral_molecule": "C₆H₆O₂", "SMILES_without_its_movable_protons,_and_with_its_donors_numbered": "[O-:1]c1ccccc1[O-:2]"}, "about": "An equilibrium in water at 25 °C and infinite dilution, of the sort that decides what wet etches, cleans and polishes dissolve and keep in solution. A complex here has one central atom, and is given in its lowest form found, with whatever number of bound waters that has. Ions and ligands are crossed to fill series, so many of these species would really precipitate, polymerise or react further, or form too slowly to be seen, and none of that is considered.", "series": ["Binding of C₆H₄O₂²⁻, to give M(III) with 1 × catecholate, at a net charge of +1", "Binding of L, with a charge of −2, to give Fe(III) with 1 × L, at a net charge of +1", "Binding of C₆H₄O₂²⁻, to give Fe(III) with n × catecholate, at a net charge of +3 − 2n"], "method": {"solvent": "There are two models of the water, both inside a continuum. The fuller one gives each solute 12 explicit outer waters, beyond any that are bound to its centre. The other has no outer waters. The continuum has no hydrogen bonds, and hydrates small or highly charged ions too weakly, so without outer waters a reaction that neutralises charge is often too favourable by many powers of ten.", "structures": "The learned potential OrbMol-v2, with a cheap continuum and corrections from DFT, searched the number of bound waters, the donors, the protons' places, the shape and the conformation. The lowest forms were then relaxed in B3LYP-D4 by PySCF, in C-PCM water with SMD's radii, with def2-SVP on H to F, def2-TZVP on heavier atoms (less the main groups' f functions), and diffuse functions on N, chalcogens and halogens. They were ranked by their free energy in ωB97M-V, the main method, less 8 kJ/mol for each bound water, which is our estimate of its gain from outer waters. The lowest was given outer waters, as were any close second and any likely form with one or two more bound waters, which may last only among outer ones. The lowest of those was then taken, by that method and the potential's vibrations, or by DFT's own where those were in doubt. It's used in every method. The model with no outer waters uses the form from which that cluster was begun, which needn't be its own lowest. Except under its clusters, a species is described below as it is with no outer waters.", "outer_waters": "The learned potential searched about 250 arrangements of the outer waters on that form, and B3LYP-D4 relaxed the whole of the likeliest cluster in which the solute keeps its protons and ligands. Its vibrations are from one-sided differences of DFT's forces, less the potential's estimate of their anharmonic error. A solute X has the chemical potential of X(H₂O)₁₂, less that of (H₂O)₁₂ at a twelfth of the liquid's concentration. One minimum so stands for the liquid's many arrangements. Bound waters may come off as it relaxes, which leaves more than 12 outer ones, and those further ones are subtracted at water's own chemical potential. The solute's conformation isn't searched again among the waters, so it may keep an inner hydrogen bond that they would really open. A free ligand, or an ion with only water's ligands, usually has the mean of two or three independent searches. Any CCSD(T) value with outer waters is ωB97M-V's, plus what CCSD(T) changes in the reaction without them, in which each proton is for this counted as H₃O⁺ less H₂O. There is none if a species has another form among the waters.", "free_energies": "All methods share the terms for nuclear motion: a rigid rotor with B3LYP-D4's unscaled harmonic vibrations, from differences of its forces, with Grimme's free-rotor entropy for modes under about 100 cm⁻¹. Small imaginary wavenumbers, which waters' nearly free turns often give, count as real. The terms include the spin's multiplicity and the symmetry number, which for a complex and its clusters is that of its donors on the nearest ideal polyhedron, halved if it's chiral and its ligand isn't. A linear complex has the whole molecule's, if that is larger. Other forms, conformers and orbital degeneracy aren't counted. Solutes are at 1 mol/L, and water is the pure liquid.", "stand_ins": "So it searched again, with a closed-shell element standing in for the centre, for the forms of [Fe(C₆H₄O₂)(H₂O)₄]⁺. DFT relaxed both results with the real element, and the second was taken if it was clearly lower or a new form.", "energies": "Final energies are single points by PySCF, in the def2-TZVPD basis with density fitting, in SMD's continuum of water at 25 °C, with SMD18's radii for Br and I and at least 2 Å for each metal. Elements past Kr have def2's scalar-relativistic core potentials, and there is no other relativity, no spin–orbit coupling and no counterpoise correction. The second continuum is C-PCM, with 1.2 times the van der Waals radii (1.32 Å for H, and at least 2.4 Å for metals) and no surface tensions. The values in a vacuum are on the same structures. There most ions with two or more negative charges don't bind their last electrons, which only the basis holds in. Open shells are unrestricted. Several fillings of the centre's open shell were tried where its levels lie close.", "water": "With outer waters, a water molecule's chemical potential is the step from (H₂O)₁₂ to (H₂O)₁₃, by the means of about 16 searches of each. Without them, it's that of one molecule in the continuum, at 55.34 mol/L.", "properties": "Charges, spins and Wiberg's bond orders are of ωB97M-V's orbitals in SMD, in intrinsic atomic orbitals that are built on the free atoms' Hartree–Fock orbitals. The frontier levels are that calculation's too, where the lowest empty one is often a diffuse state, and the dipole is about the centre of mass.", "tests": "Of 464 species that were searched again with twice the starts, 13 came out over 14 kJ/mol lower with outer waters, which is 2.5 powers of ten in a constant, and 13 as much higher. The largest fall was 25 kJ/mol. Of 925 searches of outer waters on ions that had several, 1 ended over 25 kJ/mol above their middle one, or the lower of two. Such a stray is left out, but wouldn't be noticed in a complex with a ligand, which nearly always has only one. In 189 reactions with no outer waters, ωB97M-V/def2-QZVPPD was 2.9 kJ/mol from the main method on average (4.2% of their free energies' mean size). In 189 reactions with no outer waters, ωB97M-V by Psi4 was 0.9 kJ/mol from the main method on average (1.3% of their free energies' mean size).", "runs": "The runs below include those on rival forms, whose warnings needn't apply to the forms that are used."}, "doubts": ["Some of these results are doubtful; see the notes after them."], "results": [{"model": "with 12 outer waters", "equation": "[Fe(H₂O)₆]³⁺ + C₆H₄O₂²⁻ ⇌ [Fe(C₆H₄O₂)(H₂O)₄]⁺ + 2 H₂O", "known_error": "Against 553 binding constants that were measured, or follow from measured constants, ωB97M-V's values with 12 outer waters were 2.5 powers of ten off on average (50% of their mean size), with a mean error of +1.8. The other methods' average misses were: PBE0-D3(BJ) 3.3, r²SCAN-D4 2.9, CCSD(T) 2.5 (on 131). Between like-charged cases that differ only in the ion or the ligand, the 2741 changes were off by 67% of their measured mean size, and 92% of the 1754 of a power of ten or more had the right sign. Within one oxidation state, the 2708 changes were off by 67% of their measured mean size, and 92% of the 1736 of a power of ten or more had the right sign. The check of ωB97M-V, whose marks were 2 powers of ten, 50% and 85%, was missed. For the 172 with a ligand that we class, like this one, as binding by two donors, the mean error was +2.3, with a standard deviation of 1.8. For the 22 with this case's charges, the mean error was +1.6, with a standard deviation of 1.7. For the 19 with this ion, the mean error was +2.4, with a standard deviation of 4.2. For the 9 with this ligand, the mean error was +2.7, with a standard deviation of 2.2.", "scatter": "Independent searches of one solute's outer waters scatter by about 6 kJ/mol, which here is a standard deviation of about 1.3 in the value.", "log₁₀ K of binding": {"ωB97M-V": 22.7, "PBE0-D3(BJ)": 24.5, "r²SCAN-D4": 24.4}, "agreement": "The 3 methods agree in sign, and span 1.8, or 8% of ωB97M-V's value. They share the structures and the model of the water, whose errors aren't in that spread."}, {"model": "with no outer waters", "equation": "[Fe(H₂O)₆]³⁺ + C₆H₄O₂²⁻ ⇌ [Fe(C₆H₄O₂)(H₂O)₄]⁺ + 2 H₂O", "known_error": "Against 553 binding constants that were measured, or follow from measured constants, ωB97M-V's values with no outer waters were 9.3 powers of ten off on average (185% of their mean size), with a mean error of +9.3. The other methods' average misses were: PBE0-D3(BJ) 10.0, r²SCAN-D4 10.1, LC-ωPBE-D3(BJ) 10.4, CCSD(T) 9.1 (on 188). Between like-charged cases that differ only in the ion or the ligand, the 2741 changes were off by 121% of their measured mean size, and 93% of the 1754 of a power of ten or more had the right sign. Within one oxidation state, the 2708 changes were off by 120% of their measured mean size, and 93% of the 1736 of a power of ten or more had the right sign. The check of ωB97M-V, whose marks were 2 powers of ten, 50% and 85%, was missed. For the 172 with a ligand that we class, like this one, as binding by two donors, the mean error was +9.8, with a standard deviation of 4.6. For the 22 with this case's charges, the mean error was +14.4, with a standard deviation of 6.3. For the 19 with this ion, the mean error was +18.2, with a standard deviation of 9.7. For the 9 with this ligand, the mean error was +15.7, with a standard deviation of 6.3.", "log₁₀ K of binding": {"ωB97M-V": 52.9, "PBE0-D3(BJ)": 52.5, "r²SCAN-D4": 51.8, "LC-ωPBE-D3(BJ)": 55.9}, "agreement": "The 4 methods agree in sign, and span 4.1, or 8% of ωB97M-V's value. They share the structures and the model of the water, whose errors aren't in that spread.", "in_another_continuum": {"ωB97M-V in C-PCM": 73.0}}], "free_energy's_parts_kJ_per_mol": {"ωB97M-V energy in a vacuum": -2792.2, "ωB97M-V SMD solvation": 2511.3, "B3LYP-D4 nuclear motion, with spin and symmetry": -21.2, "total with no outer waters": -302.1, "ωB97M-V change to the model with outer waters": 172.6, "total with 12 outer waters": -129.5}, "species": [{"species": "[Fe(H₂O)₆]³⁺", "spin": "sextet", "spins_tried": ["sextet"], "ωB97M-V_⟨S²⟩": 8.754, "coordination_number": 6, "shape": "octahedral", "bonds_to_the_centre": [{"donor": "H₂O", "B3LYP-D4_lengths_Å": [2.031, 2.032, 2.033, 2.034, 2.035, 2.036], "ωB97M-V_bond_orders": [0.27, 0.26, 0.27, 0.27, 0.27, 0.27]}], "ωB97M-V_charges_e": {"Fe": 2.03, "H₂O, on average": 0.16}, "ωB97M-V_spin_on_the_centre": 4.42, "most_positive_proton": {"on": "O", "ωB97M-V_charge_e": 0.46, "B3LYP-D4_bond_length_Å": 0.974}, "ωB97M-V_levels_eV": {"highest filled": -12.939, "lowest empty": -2.692}, "ωB97M-V_dipole_D": 3.85, "ωB97M-V_SMD_solvation_energy_kJ_per_mol": -1959.8, "B3LYP-D4_zero_point_energy_kJ_per_mol": 389.2, "symmetry_number": 24, "searched": {"relaxations by the learned potential": 264, "constitutions ranked by DFT": 7, "forms that DFT began to relax": 4}, "its_clusters_with_outer_waters": [{"hydrogen_bonds_given_to_the_outer_waters": 12, "hydrogen_bonds_taken_from_them": 2, "ωB97M-V_charge_on_them_e": 1.03, "B3LYP-D4_bonds_to_the_centre_Å": {"H₂O": [2.023, 2.024, 2.038, 2.044, 2.055, 2.057]}, "ωB97M-V_chemical_potential_less_that_with_no_outer_waters_kJ_per_mol": -102.1}, {"hydrogen_bonds_given_to_the_outer_waters": 12, "hydrogen_bonds_taken_from_them": 1, "ωB97M-V_charge_on_them_e": 1.04, "B3LYP-D4_bonds_to_the_centre_Å": {"H₂O": [2.01, 2.022, 2.025, 2.03, 2.066, 2.083]}, "ωB97M-V_chemical_potential_less_that_with_no_outer_waters_kJ_per_mol": -101.3}, {"hydrogen_bonds_given_to_the_outer_waters": 12, "hydrogen_bonds_taken_from_them": 1, "ωB97M-V_charge_on_them_e": 1.06, "B3LYP-D4_bonds_to_the_centre_Å": {"H₂O": [2.021, 2.022, 2.025, 2.046, 2.066, 2.074]}, "ωB97M-V_chemical_potential_less_that_with_no_outer_waters_kJ_per_mol": -102.6}]}, {"species": "C₆H₄O₂²⁻", "spin": "singlet", "ωB97M-V_most_negative_donor's_charge_e": -0.92, "ωB97M-V_levels_eV": {"highest filled": -6.271, "lowest empty": 1.374}, "ωB97M-V_dipole_D": 12.17, "ωB97M-V_SMD_solvation_energy_kJ_per_mol": -926.7, "B3LYP-D4_zero_point_energy_kJ_per_mol": 218.0, "symmetry_number": 2, "searched": {"relaxations by the learned potential": 132, "constitutions ranked by DFT": 1, "forms that DFT began to relax": 3}, "its_clusters_with_outer_waters": [{"hydrogen_bonds_given_to_the_outer_waters": 0, "hydrogen_bonds_taken_from_them": 6, "ωB97M-V_charge_on_them_e": -0.68, "ωB97M-V_chemical_potential_less_that_with_no_outer_waters_kJ_per_mol": -67.7}, {"hydrogen_bonds_given_to_the_outer_waters": 0, "hydrogen_bonds_taken_from_them": 6, "ωB97M-V_charge_on_them_e": -0.68, "ωB97M-V_chemical_potential_less_that_with_no_outer_waters_kJ_per_mol": -67.4}, {"hydrogen_bonds_given_to_the_outer_waters": 0, "hydrogen_bonds_taken_from_them": 6, "ωB97M-V_charge_on_them_e": -0.65, "ωB97M-V_chemical_potential_less_that_with_no_outer_waters_kJ_per_mol": -65.4}]}, {"species": "[Fe(C₆H₄O₂)(H₂O)₄]⁺", "spin": "sextet", "spins_tried": ["sextet"], "ωB97M-V_⟨S²⟩": 8.772, "coordination_number": 6, "shape": "octahedral", "opposite_each_other": ["H₂O and H₂O", "H₂O and phenolic O of C₆H₄O₂", "H₂O and phenolic O of C₆H₄O₂"], "bonds_to_the_centre": [{"donor": "phenolic O of C₆H₄O₂", "B3LYP-D4_lengths_Å": [2.036, 2.037], "ωB97M-V_bond_orders": [0.24, 0.24]}, {"donor": "H₂O", "B3LYP-D4_lengths_Å": [2.131, 2.157, 2.171, 2.177], "ωB97M-V_bond_orders": [0.16, 0.15, 0.15, 0.15]}], "ωB97M-V_charges_e": {"Fe": 1.46, "C₆H₄O₂": -0.81, "H₂O, on average": 0.09}, "ωB97M-V_spin_on_the_centre": 3.82, "most_positive_proton": {"on": "O", "ωB97M-V_charge_e": 0.436, "B3LYP-D4_bond_length_Å": 0.971}, "ωB97M-V_levels_eV": {"highest filled": -7.956, "lowest empty": -1.573}, "ωB97M-V_dipole_D": 11.04, "ωB97M-V_SMD_solvation_energy_kJ_per_mol": -313.6, "B3LYP-D4_zero_point_energy_kJ_per_mol": 481.6, "symmetry_number": 2, "searched": {"relaxations by the learned potential": 704, "constitutions ranked by DFT": 75, "forms that DFT began to relax": 19}, "other_forms": [{"form": "[Fe(C₆H₄O₂)(H₂O)₃]⁺", "spin": "sextet", "shape": "trigonal bipyramidal", "donors": {"phenolic O of C₆H₄O₂": 2, "H₂O": 3}, "free_energy_above_it_with_no_outer_waters_kJ_per_mol": {"ωB97M-V": 10.7, "PBE0-D3(BJ)": 14.6, "r²SCAN-D4": 31.7, "LC-ωPBE-D3(BJ)": 4.2}}], "B3LYP-D4_harmonic_wavenumbers_cm⁻¹": "35 58 59 88 94 111 115 118 123 129 140 143 172 210 216 224 253 298 307 318 331 340 364 365 404 451 479 502 514 534 537 546 554 581 606 765 775 795 875 888 974 1010 1024 1127 1145 1237 1333 1350 1358 1474 1493 1567 1575 1578 1579 1583 1617 3182 3188 3196 3203 3747 3748 3752 3754 3821 3824 3828 3831", "B3LYP-D4_atoms_Å": "Fe 0.000 0.000 0.000; O -0.969 -1.096 1.418; C -2.145 -1.498 1.037; C -3.012 -2.283 1.839; C -4.247 -2.662 1.343; C -4.663 -2.276 0.040; C -3.844 -1.510 -0.772; C -2.571 -1.102 -0.300; O -1.737 -0.383 -0.990; H -2.683 -2.574 2.840; H -4.917 -3.268 1.959; H -5.645 -2.591 -0.322; H -4.155 -1.208 -1.775; O 0.951 -1.723 -0.931; O -0.743 1.883 0.783; O 0.949 1.129 -1.538; O 1.675 0.213 1.343; H 0.546 -2.577 -0.709; H 1.901 -1.835 -0.765; H -1.686 2.054 0.626; H -0.282 2.698 0.524; H 0.573 1.997 -1.758; H 1.121 0.689 -2.386; H 1.700 -0.425 2.076; H 2.552 0.164 0.928", "its_clusters_with_outer_waters": [{"hydrogen_bonds_given_to_the_outer_waters": 8, "hydrogen_bonds_taken_from_them": 5, "ωB97M-V_charge_on_them_e": 0.28, "B3LYP-D4_bonds_to_the_centre_Å": {"phenolic O of C₆H₄O₂": [2.008, 2.02], "H₂O": [2.086, 2.119, 2.149, 2.191]}, "ωB97M-V_chemical_potential_less_that_with_no_outer_waters_kJ_per_mol": -14.3}], "the_first_cluster's_B3LYP-D4_atoms_Å": "Fe 0.000 0.000 0.000; O -0.944 -0.947 1.498; C -2.127 -1.421 1.171; C -2.963 -2.141 2.049; C -4.199 -2.593 1.600; C -4.624 -2.340 0.276; C -3.815 -1.634 -0.610; C -2.560 -1.169 -0.177; O -1.717 -0.496 -0.942; H -2.625 -2.329 3.071; H -4.851 -3.149 2.277; H -5.600 -2.704 -0.055; H -4.133 -1.435 -1.636; O 0.910 -1.909 -0.569; O -0.621 1.895 0.614; O 0.877 0.837 -1.738; O 1.728 0.354 1.227; H 1.300 -1.893 -1.470; H 1.616 -2.175 0.060; H -1.482 2.268 0.283; H 0.031 2.641 0.581; H 0.385 1.560 -2.220; H 1.124 0.152 -2.410; H 2.225 -0.486 1.395; H 2.346 0.972 0.762; O -2.835 1.450 -2.591; H -2.026 1.906 -2.909; H -2.484 0.704 -2.058; O 2.537 -2.174 1.652; H 1.915 -2.233 2.424; H 3.391 -2.524 1.947; O 1.361 4.017 3.276; H 1.232 3.060 3.494; H 2.221 4.251 3.657; O -2.805 3.128 -0.372; H -2.233 3.859 -0.689; H -2.957 2.574 -1.175; O 1.171 3.942 0.562; H 1.309 4.041 1.538; H 1.942 3.440 0.219; O 2.966 2.097 -0.439; H 2.385 1.683 -1.118; H 3.867 2.082 -0.793; O 0.574 -1.948 3.517; H 0.823 -1.163 4.033; H -0.050 -1.594 2.835; O -0.705 4.811 -1.216; H -0.636 5.748 -1.450; H 0.003 4.637 -0.548; O -0.427 2.792 -3.020; H -0.025 3.082 -3.852; H -0.495 3.598 -2.447; O -1.329 -1.709 -3.423; H -1.517 -1.263 -2.565; H -1.798 -1.177 -4.084; O 0.939 1.327 3.706; H -0.022 1.205 3.751; H 1.193 0.969 2.825; O 1.336 -1.350 -3.225; H 0.397 -1.542 -3.482; H 1.891 -1.533 -3.997"}], "notes_on_the_results": {"doubts": ["[Fe(C₆H₄O₂)(H₂O)₄]⁺: Its C₆H₄O₂ has a spin population of 1.0 in ωB97M-V, and so is largely a radical. The centre's oxidation state is only formal.", "[Fe(C₆H₄O₂)(H₂O)₄]⁺: In a cluster with outer waters: Its C₆H₄O₂ has a spin population of 0.8 in ωB97M-V, and so is largely a radical. The centre's oxidation state is only formal."]}, "run_times": ["a search by a learned potential (OrbMol-v2, with a cheap continuum), with single points by B3LYP-D4 in C-PCM water in PySCF, 4 runs (3 to 31 atoms): 18 to 1,928 s each on 8 vCPUs (AMD EPYC, Intel Xeon).", "relaxation of the likeliest forms by B3LYP-D4 in C-PCM water, in PySCF, 2 runs (22 atoms): 554 to 595 s each on 8 vCPUs (AMD EPYC, Intel Xeon).", "a search by a learned potential (OrbMol-v2, with a cheap continuum), with single points and forces by B3LYP-D4 in C-PCM water in PySCF, 3 runs (22 to 31 atoms): 166 to 2,901 s each on 8 vCPUs (AMD EPYC).", "relaxation of the likeliest forms by B3LYP-D4 in C-PCM water, in PySCF, 2 runs (3 to 12 atoms): 17 to 85 s each on 4 vCPUs (AMD EPYC).", "vibrations by B3LYP-D4 in C-PCM water, in PySCF, 2 runs (3 to 12 atoms): 5 to 221 s each on 4 vCPUs (AMD EPYC).", "def2-TZVPD single points in PySCF, in four functionals in SMD water, and in ωB97M-V also in C-PCM and a vacuum, 8 runs (3 to 25 atoms): 11 to 1,796 s each on 4 vCPUs (AMD EPYC, Intel Xeon).", "vibrations by B3LYP-D4 in C-PCM water, in PySCF, 3 runs (19 to 25 atoms): 302 to 1,081 s each on 16 vCPUs (AMD EPYC, Intel Xeon).", "a search of outer waters by a learned potential (OrbMol-v2, with a cheap continuum), 7 runs (48 to 61 atoms): 899 to 1,184 s each on 32 vCPUs (AMD EPYC).", "relaxation with outer waters by B3LYP-D4 in C-PCM water, in PySCF, 6 runs (48 to 55 atoms): 545 to 1,444 s each on 16 vCPUs (AMD EPYC, Intel Xeon).", "vibrations with outer waters by B3LYP-D4 in C-PCM water, in PySCF, 20 runs (48 to 61 atoms): 985 to 3,027 s each on 32 vCPUs (AMD EPYC, Intel Xeon).", "def2-TZVPD single points in PySCF, in three functionals in SMD water, 6 runs (48 to 55 atoms): 778 to 1,897 s each on 16 vCPUs (AMD EPYC, Intel Xeon).", "relaxation of the likeliest forms by B3LYP-D4 in C-PCM water, in PySCF, 2 runs (28 atoms): 2,790 to 3,711 s each on 16 vCPUs (AMD EPYC).", "a search by a learned potential (OrbMol-v2, with a cheap continuum and a closed-shell stand-in for the centre), with single points and forces by B3LYP-D4 in C-PCM water in PySCF (28 atoms): 1,517 s on 8 vCPUs (AMD EPYC).", "def2-TZVPD single points in PySCF, in four functionals in SMD water, and in ωB97M-V also in C-PCM and a vacuum (28 atoms): 1,308 s on 8 vCPUs (AMD EPYC).", "relaxation with outer waters by B3LYP-D4 in C-PCM water, in PySCF (61 atoms): 6,634 s on 32 vCPUs (AMD EPYC).", "def2-TZVPD single points in PySCF, in three functionals in SMD water (61 atoms): 2,118 s on 32 vCPUs (AMD EPYC)."]}